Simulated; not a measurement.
{"formula": "Ag5Au3S4", "space_group": "P1", "property": "Bader charges", "method": {"name": "r²SCAN, with Bader's analysis of the density", "program": "our DFT code", "known_error": "In our tests on over 100 crystals, our DFT code's and VASP's mean charges of an element differed by 0.01 e in the median, and by about 0.3 e at most, in perchlorates, where our DFT code's match a calculation with all the electrons."}, "notes": ["Sites are numbered by element in the order of the structure's list, and are given only where an element's atoms differ by 0.05 e or more.", "A Bader charge is not an oxidation state: in a salt it's usually smaller, and in an alloy it also counts how the atoms share the space.", "Our own script averages the atoms' charges, and gives any maximum of the density on a bond between two like atoms of a non-metal or metalloid to those atoms.", "The values leave out spin–orbit coupling.", "The remaining notes are on the crystal's structure and ground state.", "r²SCAN puts Cu's and Ag's filled d levels too high, so such a compound's gap is typically 0.6 to 1.1 eV too narrow, and can close."], "caution": "The crystal's structure or ground state is in some doubt; see the notes after the results.", "values": {"mean_charges_e": {"Ag": 0.41, "Au": 0.06, "S": -0.55}, "charges_of_unlike_sites_e": {"S1": -0.61, "S2": -0.49, "S3": -0.5, "S4": -0.61}, "mean_basin_volumes_Å3": {"Ag": 20.5, "Au": 26.4, "S": 22.5}}, "structure": {"cell": {"a": 4.691, "b": 4.791, "c": 12.997, "alpha": 90.72, "beta": 89.98, "gamma": 111.44}, "sites": [["Ag", "1a", 0, 0, 0], ["Ag", "1a", -0.0412, 0.8709, 0.2258], ["Ag", "1a", 0.4368, 0.0564, 0.7531], ["Ag", "1a", 0.3983, 0.4223, 0.1491], ["Ag", "1a", 0.7202, 0.3256, 0.5057], ["Au", "1a", 0.2222, 0.5608, 0.8968], ["Au", "1a", 0.2748, 0.5185, 0.6311], ["Au", "1a", 0.2321, 0.5764, 0.3703], ["S", "1a", 0.4575, 0.8755, 0.0335], ["S", "1a", 0.5867, 0.782, 0.4997], ["S", "1a", 0.9972, 0.2244, 0.764], ["S", "1a", 0.8635, 0.3335, 0.2466]], "relaxed_in": "r²SCAN", "starting_structure": "a calculated one from the Materials Project"}, "ground_state": {"method": "r²SCAN", "program": "our DFT code", "energy_above_hull_meV_per_atom": 35, "magnetic_order": "none"}, "notes_on_the_results": {"notes": ["The remaining notes are on the crystal's structure and ground state.", "The crystal's relaxation moved far from the starting structure.", "Started from a learned potential's guess instead, DFT relaxes the crystal into another form, with space group C2 and 23.47 Å³ per atom, which is 18 meV per atom lower, and which the energy above the hull doesn't count.", "Learned potentials relaxed some other structures of this formula and put them higher, and DFT didn't calculate them, so one may still be lower."]}, "run_times": {"this_property": ["Our DFT code, r²SCAN single point with Bader charges (12 atoms, 160 k-points): 28 s on 16 vCPUs (AMD EPYC)."]}}